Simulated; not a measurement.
{"series": "Guests put into the same voids of amorphous W₂N, in which only the guest changes", "guest": "W", "host": "amorphous W₂N", "what": "One extra W atom, put in turn into each cell's roomiest void and the roomiest that lies 4.5 Å or more from that, and the lowest way that was found out of the place in which it comes to rest. That can be the site of a host atom, which it has pushed away. These are single hops, often uphill or with neighbours moving too, and not a path across the film.", "method": "Plane-wave PAW DFT in our DFT code, in neutral cells at the host's own lattice, with a Gaussian smearing of 0.1 eV and no vibrational terms. r²SCAN relaxed the atoms to about 0.025 eV/Å, and ran climbing-image elastic bands to 0.06, at the one k-point (¼, ¼, ¼) and without the program's default test that a top has only one unstable direction. Its energies are single points with a search for lower electronic states, on a shifted 2×2×2 mesh, with a smooth cutoff centred on 510 eV, and are extrapolated to no smearing. PBEsol and RPBE have the same structures, scaled to the host's volume in that functional, with no relaxation or search of their own, so a very low barrier can come out negative. They start from r²SCAN's state, or for a foreign guest from V to Ni afresh, with a moment on it.", "search": "The learned potential PET-MAD-S 1.6 let the guest fall, up to six times, to any lower state that it found within 2 Å or behind a barrier under 0.3 eV. It then pulled it in up to 16 directions until it rested in a well 2 Å or more away, and relaxed up to six of those paths. r²SCAN ran up to four of the lowest. From r²SCAN's start, another learned potential then made bands to up to 32 points around the guest, and r²SCAN ran up to three of the lowest. Where r²SCAN met a lower start, both searches proposed again from there, for up to six rounds in all. r²SCAN's lowest band from the last start that moves the guest 1.8 Å or more is given, with any that ends in a well preferred. In 1 of the voids a like guest's result pointed to a much lower path or site, so its path, or its whole structure with this guest in its place, was tried too, with more rounds from any lower start. ", "definitions": "The solution energy is the cell's with the guest, less the host's and that of an atom of the guest's element. Where the host relaxed to a lower state once the guest was taken out, that state is the reference (host_settled_by_eV). The barrier is the path's top over its start, and the top over the element is the sum of those two. Any settling of the glass along the path counts in its top and end. An element's reference is its crystal, relaxed in each functional: body-centred cubic W. A rate is (kT/h) exp(−barrier/kT), with that prefactor assumed, for a guest that is already at the start. It ignores the hop back, and so is no rate of diffusion. Neighbours lie within 0.45 Å of the sum of the two covalent radii. Charges and volumes are Bader's, and are null where the program warned of unstable basins at or beside the guest, and for Be, whose charges proved erratic. Moments are Hirshfeld's, and in a host that is otherwise no magnet a small one on the cell alone may be an artefact. atoms_near lists those within 3.6 Å of the guest, by their x, y and z from it in Å. band is at the one k-point, and gives each image's distance of the guest from its start in Å, and its energy in eV. Of the other bands, an unfinished one was usually stopped as too high, so its top is no saddle, and one to no well ends under 0.05 eV below its top. band's_warnings are the program's own codes. estimated_change_at_a_relaxed_volume_eV comes from the pressures and the bulk modulus, and isn't included in any value.", "lab_check": "This missed its check. It rests on three loose measurements of Cu's activation energy, with a mark of 25% on average. The last probably includes the energy of solution, and our mean top over the element is 58% under it. We found no value that we could use for amorphous Ta–N, Ta–Si–N, Ti–Si–N, W–N or a carbide. In 32 scored cases in metallic glasses the same barrier was on average 53% off, and too low in all. So these single hops' barriers and rates shouldn't be taken for those of long-range diffusion. No solution energy was checked.", "known_errors": "Sites differ, so in nitrides and carbides a case's mean solution energy has a standard error of about 0.24 eV (34% of its typical size), and its mean barrier one of 0.23 eV (18%). In other hosts those are 0.16 eV (26%) and 0.18 eV (16%). A missed path leaves a barrier too high, and a missed site leaves a solution energy too high and usually its barrier too low. A settling of the glass that no run exposed counts as binding, and leaves a solution energy too low. The later rounds of the search lowered the first round's top by over 0.1 eV in 161 of 791 voids. In 5% of hops the motion across the top is chiefly the host's, so the barrier of the guest's own step may differ. In 15 cases, a search twice as hard from another seed moved 90 solution energies by a mean of 0.24 eV (31% of their mean size): 22 down and 14 up by over 0.1 eV, and at worst by 2.0. It moved 88 barriers by a mean of 0.29 eV (22% of their mean size): 22 down and 24 up by over 0.1 eV, and at worst by 2.5. It moved those 15 cases' mean barriers by a mean of 0.16 eV (12% of their mean size). Going from the one k-point to the mesh moved 1309 barriers of voids and vacancies by a mean of 0.05 eV (5% of their mean size), and a 3×3×3 mesh then moved 16 voids' barriers by a mean of 0.02 eV (1% of their mean size). VASP's r²SCAN, on the same structures, differed from 23 barriers by a mean of 0.005 eV (0.5% of their mean size). The test of a top's order left 13 voids' barriers unchanged, 12 of them in metallic glasses. Three more, in trial cells of nitrides, gave no comparison, as the repeat found a lower start. No larger cell was tried.", "the_host": {"cells": "3 periodic cells with no surface, chosen from four or five for a low energy and no strong Bragg peak, though so small a cell can be partly ordered or demixed. Learned potentials quenched them from the melt (PET-MAD-S 1.6 at about 300 K/ps), with springs to keep hot anions from pairing. The learned PET-MAD-S 1.6 annealed each briefly and kept whichever of 520 or more local disturbances, swaps of unlike atoms among them, lowered it, and r²SCAN relaxed it to about zero stress. Such a glass can still settle further, and a deposited film can be more porous, less pure or crystalline.", "atoms_in_a_cell": {"N": 36, "W": 72}, "in_r²SCAN_without_spin": {"density_g_cm3": 16.05, "one_cell's_rough_bulk_modulus_GPa": 280, "states_at_the_Fermi_level_per_eV_and_atom": 0.44, "mean_Bader_charges_e": {"N": -1.51, "W": 0.76}}}, "over_the_voids": {"solution_energy_eV": {"count": 6, "mean": {"r²SCAN": 0.58, "PBEsol": 0.27}, "r²SCAN's_range": [-0.19, 1.2], "r²SCAN's_standard_error": 0.25, "methods'_agreement_beyond_0.05_eV": {"on_each_member's_sign": {"agree": 5, "disagree": 1}, "on_each_pair's_order": {"agree": 12, "disagree": 0, "too_close_to_tell": 3}}}, "barrier_eV": {"count": 6, "mean": {"r²SCAN": 1.53, "PBEsol": 1.48, "RPBE": 1.44}, "r²SCAN's_range": [1.28, 1.95], "r²SCAN's_standard_error": 0.11, "methods'_agreement_beyond_0.05_eV": {"on_each_member's_sign": {"agree": 6, "disagree": 0}, "on_each_pair's_order": {"agree": 9, "disagree": 3, "too_close_to_tell": 3}}}, "top_over_the_element_eV": {"count": 6, "mean": {"r²SCAN": 2.11, "PBEsol": 1.75, "RPBE": 2.05}, "r²SCAN's_range": [1.27, 2.96], "r²SCAN's_standard_error": 0.25, "methods'_agreement_beyond_0.05_eV": {"on_each_member's_sign": {"agree": 6, "disagree": 0}, "on_each_pair's_order": {"agree": 14, "disagree": 1}}}}, "voids": [{"cell": 1, "solution_energy_eV": {"r²SCAN": -0.19, "PBEsol": -0.51, "RPBE": -0.23}, "barrier_eV": {"r²SCAN": 1.71, "PBEsol": 1.6, "RPBE": 1.6}, "top_over_the_element_eV": {"r²SCAN": 1.53, "PBEsol": 1.09, "RPBE": 1.37}, "end_over_start_eV": {"r²SCAN": 0.31, "PBEsol": 0.36, "RPBE": 0.37}, "log10_of_the_hop's_rate_per_s": {"100 °C": {"r²SCAN": -10.3, "PBEsol": -8.7, "RPBE": -8.7, "spread": 1.6}, "400 °C": {"r²SCAN": 0.3, "PBEsol": 1.2, "RPBE": 1.2, "spread": 0.9}}, "in_r²SCAN": {"start's_distance_from_the_void_Å": 0.4, "at_the_start": {"neighbours": {"N": {"count": 3, "shortest_Å": 1.88, "mean_Å": 1.99}, "W": {"count": 9, "shortest_Å": 2.72, "mean_Å": 3.07}}, "charge_e": 1.45, "volume_Å³": 13.7, "moment_μB": 0.0, "atoms_near": "N 0.76 1.67 0.40; N 1.24 -1.39 0.69; N 0.83 -0.25 -1.93; W -2.42 -1.14 -0.53; W 2.36 -1.02 -0.97; N -0.88 -2.48 -1.09; W -0.64 0.76 -2.73; W -2.11 -0.36 2.12; N -1.92 1.75 -1.59; N -0.36 -0.25 3.02; W -2.71 1.40 0.24; W -0.70 2.72 1.25; W 1.85 1.80 -1.78; W 0.96 -3.25 -0.22; N -2.31 -0.60 -2.57"}, "host_atoms_displaced_over_1_Å_at_the_start": {"N": 1, "W": 1}, "rise_in_the_cell's_pressure_on_insertion_GPa": 2.01, "estimated_change_at_a_relaxed_volume_eV": {"solution_energy": -0.07, "barrier": 0.01}, "at_the_top": {"neighbours": {"N": {"count": 3, "shortest_Å": 1.94, "mean_Å": 2.02}, "W": {"count": 9, "shortest_Å": 2.62, "mean_Å": 3.16}}, "charge_e": 1.24, "volume_Å³": 15.3, "moment_μB": 0.0, "atoms_near": "N 0.26 1.84 -0.54; N 1.48 -1.23 -0.70; N -0.82 0.78 1.72; W 1.70 0.33 -1.96; W -2.58 0.56 0.74; W 1.09 0.65 2.47; W 2.42 -1.01 1.04; N -0.44 -2.89 -0.07; N -1.22 -1.58 -2.52; N -3.04 -1.29 -0.10; N 1.59 2.45 1.61; W 0.68 -2.62 -1.95; W -2.76 -0.32 -1.95; N 0.45 0.90 -3.27; W -1.53 -0.73 3.09; N 1.71 -2.90 1.23"}, "moving_most_across_the_top": "W, 2.6 Å from the guest", "at_the_end": {"neighbours": {"N": {"count": 3, "shortest_Å": 2.01, "mean_Å": 2.08}, "W": {"count": 9, "shortest_Å": 2.7, "mean_Å": 3.0}}, "charge_e": 1.05, "volume_Å³": 15.5, "moment_μB": 0.0}, "jump_Å": 2.48, "neighbours_left_behind": 7, "other_atoms_that_moved_over_1_Å": ["W 1.5"], "band": [[0.0, 0.0], [0.4, 0.33], [1.0, 0.69], [1.4, 0.58], [1.4, 0.99], [1.5, 1.28], [1.7, 1.61], [1.8, 1.24], [2.2, 1.13], [2.5, 0.39], [2.5, 0.26]], "other_bands'_tops_eV": ["2.60", "1.99 (unfinished)", "4.62 (unfinished)"], "moved_with_spin": false, "rise_in_the_cell's_pressure_from_start_to_top_GPa": -0.12}}, {"cell": 1, "solution_energy_eV": {"r²SCAN": 1.01, "PBEsol": 0.54, "RPBE": 1.08}, "barrier_eV": {"r²SCAN": 1.29, "PBEsol": 1.28, "RPBE": 1.14}, "top_over_the_element_eV": {"r²SCAN": 2.3, "PBEsol": 1.81, "RPBE": 2.22}, "end_over_start_eV": {"r²SCAN": 0.0, "PBEsol": 0.11, "RPBE": -0.2}, "log10_of_the_hop's_rate_per_s": {"100 °C": {"r²SCAN": -4.5, "PBEsol": -4.3, "RPBE": -2.5, "spread": 2.0}, "400 °C": {"r²SCAN": 3.5, "PBEsol": 3.6, "RPBE": 4.6, "spread": 1.1}}, "in_r²SCAN": {"start's_distance_from_the_void_Å": 0.7, "at_the_start": {"neighbours": {"N": {"count": 4, "shortest_Å": 1.98, "mean_Å": 2.19}, "W": {"count": 10, "shortest_Å": 2.63, "mean_Å": 3.09}}, "charge_e": 1.07, "volume_Å³": 14.6, "moment_μB": 0.0}, "host_atoms_displaced_over_1_Å_at_the_start": {}, "rise_in_the_cell's_pressure_on_insertion_GPa": 1.49, "estimated_change_at_a_relaxed_volume_eV": {"solution_energy": -0.04, "barrier": -0.02}, "at_the_top": {"neighbours": {"N": {"count": 4, "shortest_Å": 1.97, "mean_Å": 2.17}, "W": {"count": 9, "shortest_Å": 2.59, "mean_Å": 2.99}}, "charge_e": 1.22, "volume_Å³": 13.4, "moment_μB": 0.0}, "moving_most_across_the_top": "the guest", "at_the_end": {"neighbours": {"N": {"count": 4, "shortest_Å": 2.02, "mean_Å": 2.12}, "W": {"count": 10, "shortest_Å": 2.72, "mean_Å": 3.06}}, "charge_e": 1.15, "volume_Å³": 14.0, "moment_μB": 0.0}, "jump_Å": 2.76, "neighbours_left_behind": 7, "other_atoms_that_moved_over_1_Å": ["W 2.0"], "band": [[0.0, 0.0], [0.1, 0.27], [0.5, 0.52], [0.7, 0.61], [1.0, 1.14], [1.4, 1.17], [1.8, 1.26], [2.0, 0.7], [2.2, 0.34], [2.6, 0.15], [2.8, 0.05]], "other_bands'_tops_eV": ["1.80", "1.80", "1.71 (unfinished)", "2.35 (unfinished)", "3.15 (unfinished)"], "moved_with_spin": false, "rise_in_the_cell's_pressure_from_start_to_top_GPa": 0.32}}, {"cell": 2, "doubts": ["Some of these results are doubtful; see the notes after them."], "solution_energy_eV": {"r²SCAN": 1.2, "PBEsol": 0.75, "RPBE": 1.31}, "barrier_eV": {"r²SCAN": 1.28, "PBEsol": 1.3, "RPBE": 1.3}, "top_over_the_element_eV": {"r²SCAN": 2.48, "PBEsol": 2.05, "RPBE": 2.61}, "end_over_start_eV": {"r²SCAN": 0.1, "PBEsol": 0.56, "RPBE": 0.17}, "log10_of_the_hop's_rate_per_s": {"100 °C": {"r²SCAN": -4.4, "PBEsol": -4.7, "RPBE": -4.7, "spread": 0.3}, "400 °C": {"r²SCAN": 3.6, "PBEsol": 3.4, "RPBE": 3.4, "spread": 0.2}}, "host_settled_by_eV": {"r²SCAN": 0.68}, "in_r²SCAN": {"start's_distance_from_the_void_Å": 0.6, "at_the_start": {"neighbours": {"N": {"count": 4, "shortest_Å": 2.01, "mean_Å": 2.22}, "W": {"count": 11, "shortest_Å": 2.71, "mean_Å": 3.03}}, "charge_e": 1.12, "volume_Å³": 13.6, "moment_μB": 0.0, "atoms_near": "N -1.84 0.24 0.76; N 1.29 -1.58 0.15; N 1.84 0.87 -0.39; W 1.29 1.97 1.34; N -0.65 -2.26 -1.42; W -0.82 0.54 2.63; W -2.23 -1.81 -0.10; W 2.63 -0.38 1.13; W 1.47 0.97 -2.35; W -1.35 -0.67 -2.55; W 0.80 -1.91 2.27; W -1.63 2.49 0.76; N -0.98 -2.59 1.33; N 1.57 -1.15 -2.40; N 1.35 0.35 2.79; N 0.01 3.18 -0.20; W -3.03 0.68 -0.98; W -0.79 2.42 -2.05; N -0.33 0.80 -3.35; W 0.27 -3.51 -0.04; N -0.28 2.56 2.50"}, "host_atoms_displaced_over_1_Å_at_the_start": {}, "rise_in_the_cell's_pressure_on_insertion_GPa": 1.02, "estimated_change_at_a_relaxed_volume_eV": {"solution_energy": -0.01, "barrier": 0.0}, "at_the_top": {"neighbours": {"N": {"count": 6, "shortest_Å": 2.07, "mean_Å": 2.21}, "W": {"count": 10, "shortest_Å": 2.84, "mean_Å": 3.08}}, "charge_e": 1.59, "volume_Å³": 12.6, "moment_μB": 0.0, "atoms_near": "N 1.42 1.50 -0.07; N -1.12 -1.18 -1.29; N 1.55 -1.34 0.65; N -1.83 1.03 0.76; N 1.29 -0.36 -1.90; N -1.15 -1.68 1.31; W -2.67 -0.95 0.04; W 2.46 0.34 1.43; W 0.60 -1.26 2.54; W 1.14 1.80 -2.09; W -1.76 0.25 -2.45; W 0.23 -3.01 0.42; W -1.03 1.30 2.71; W 1.08 2.70 1.57; W 2.81 -1.42 -1.02; W 0.35 -2.16 -2.53; N 1.14 1.19 2.98"}, "moving_most_across_the_top": "the guest", "at_the_end": {"neighbours": {"N": {"count": 4, "shortest_Å": 2.11, "mean_Å": 2.29}, "W": {"count": 10, "shortest_Å": 2.51, "mean_Å": 3.01}}, "charge_e": 0.91, "volume_Å³": 14.6, "moment_μB": 0.0}, "jump_Å": 2.36, "neighbours_left_behind": 7, "other_atoms_that_moved_over_1_Å": ["N 1.4", "N 1.2"], "band": [[0.0, 0.0], [0.4, 0.53], [0.8, 1.16], [1.2, 0.84], [1.2, 0.8], [1.2, 0.63], [1.2, 0.66], [1.4, 0.76], [1.5, 0.82], [2.0, 0.58], [2.4, 0.12]], "other_bands'_tops_eV": ["1.16", "1.20", "1.51 (unfinished)"], "moved_with_spin": false, "rise_in_the_cell's_pressure_from_start_to_top_GPa": -0.18}, "notes_on_the_results": {"doubts": ["The host settled by 0.7 eV around this guest, so its cell is no longer quite the one that other guests met."]}}, {"cell": 2, "took_the_site_of_a_host_atom": "W", "solution_energy_eV": {"r²SCAN": 1.01, "PBEsol": 0.43, "RPBE": 0.83}, "barrier_eV": {"r²SCAN": 1.95, "PBEsol": 2.29, "RPBE": 1.85}, "top_over_the_element_eV": {"r²SCAN": 2.96, "PBEsol": 2.72, "RPBE": 2.68}, "end_over_start_eV": {"r²SCAN": 1.54, "PBEsol": 1.96, "RPBE": 1.42}, "log10_of_the_hop's_rate_per_s": {"100 °C": {"r²SCAN": -13.5, "PBEsol": -18.0, "RPBE": -12.1, "spread": 5.9}, "400 °C": {"r²SCAN": -1.5, "PBEsol": -4.0, "RPBE": -0.7, "spread": 3.3}}, "in_r²SCAN": {"start's_distance_from_the_void_Å": 2.0, "at_the_start": {"neighbours": {"N": {"count": 4, "shortest_Å": 1.99, "mean_Å": 2.12}, "W": {"count": 10, "shortest_Å": 2.68, "mean_Å": 3.05}}, "charge_e": 1.19, "volume_Å³": 13.7, "moment_μB": 0.0, "atoms_near": "N -1.23 0.80 -1.35; N 2.04 -0.47 -0.17; N 0.08 -0.17 2.19; N 0.68 2.07 0.31; W -0.99 -1.89 1.62; W -1.90 -1.12 -1.57; W -0.40 1.78 2.09; W 1.49 -2.34 0.48; W 2.39 1.31 -1.20; W -2.23 2.06 -0.02; W 0.68 -2.21 -2.31; W -0.21 2.16 -2.56; W 3.12 -0.09 1.46; W -3.10 -0.08 1.54"}, "host_atoms_displaced_over_1_Å_at_the_start": {"N": 3, "W": 2}, "rise_in_the_cell's_pressure_on_insertion_GPa": 2.23, "estimated_change_at_a_relaxed_volume_eV": {"solution_energy": -0.09, "barrier": -0.14}, "at_the_top": {"neighbours": {"N": {"count": 4, "shortest_Å": 1.99, "mean_Å": 2.1}, "W": {"count": 10, "shortest_Å": 2.7, "mean_Å": 3.03}}, "charge_e": 1.24, "volume_Å³": 13.5, "moment_μB": 0.0}, "moving_most_across_the_top": "the guest", "at_the_end": {"neighbours": {"N": {"count": 3, "shortest_Å": 1.99, "mean_Å": 2.02}, "W": {"count": 9, "shortest_Å": 2.61, "mean_Å": 2.94}}, "charge_e": 1.06, "volume_Å³": 13.6, "moment_μB": 0.0}, "jump_Å": 2.44, "neighbours_left_behind": 8, "other_atoms_that_moved_over_1_Å": ["W 1.2", "W 1.1"], "band": [[0.0, 0.0], [0.1, 0.28], [0.2, 0.39], [0.2, 0.26], [0.2, 0.53], [0.2, 0.56], [0.3, 0.54], [0.5, 0.73], [1.3, 1.84], [2.0, 2.0], [2.4, 1.65]], "other_bands'_tops_eV": ["2.78", "2.89", "3.47", "3.02 (unfinished)", "3.43 (unfinished)", "3.46 (unfinished)"], "moved_with_spin": false, "rise_in_the_cell's_pressure_from_start_to_top_GPa": 1.43}}, {"cell": 3, "barrier_eV": {"r²SCAN": 1.54, "PBEsol": 1.17, "RPBE": 1.33}, "end_over_start_eV": {"r²SCAN": 1.36, "PBEsol": 1.19, "RPBE": 1.3}, "log10_of_the_hop's_rate_per_s": {"100 °C": {"r²SCAN": -7.9, "PBEsol": -2.9, "RPBE": -5.1, "spread": 5.0}, "400 °C": {"r²SCAN": 1.6, "PBEsol": 4.4, "RPBE": 3.2, "spread": 2.8}}, "in_r²SCAN": {"start's_distance_from_the_void_Å": 2.2, "at_the_start": {"neighbours": {"N": {"count": 3, "shortest_Å": 1.98, "mean_Å": 2.1}, "W": {"count": 9, "shortest_Å": 2.6, "mean_Å": 3.0}}, "charge_e": 0.95, "volume_Å³": 15.4, "moment_μB": 0.0}, "host_atoms_displaced_over_1_Å_at_the_start": {"N": 2, "W": 1}, "rise_in_the_cell's_pressure_on_insertion_GPa": 2.69, "estimated_change_at_a_relaxed_volume_eV": {"solution_energy": -0.12, "barrier": 0.06}, "at_the_top": {"neighbours": {"N": {"count": 4, "shortest_Å": 1.96, "mean_Å": 2.22}, "W": {"count": 10, "shortest_Å": 2.73, "mean_Å": 3.18}}, "charge_e": 1.19, "volume_Å³": 15.2, "moment_μB": 0.0}, "moving_most_across_the_top": "the guest", "at_the_end": {"neighbours": {"N": {"count": 5, "shortest_Å": 1.96, "mean_Å": 2.18}, "W": {"count": 9, "shortest_Å": 2.53, "mean_Å": 3.06}}, "charge_e": 1.41, "volume_Å³": 13.7, "moment_μB": 0.0}, "jump_Å": 2.37, "neighbours_left_behind": 7, "other_atoms_that_moved_over_1_Å": ["W 1.5"], "band": [[0.0, 0.0], [0.1, 0.29], [0.2, 0.53], [0.7, 0.35], [0.9, 0.52], [1.0, 0.59], [1.3, 1.45], [1.8, 0.91], [1.9, 0.95], [2.0, 1.25], [2.4, 1.34]], "band's_warnings": ["neb_end_point"], "other_bands'_tops_eV": ["1.47", "1.69 (unfinished)", "2.40 (unfinished)", "2.80 (unfinished)", "2.81 (unfinished)", "3.09 (unfinished)"], "moved_with_spin": false, "rise_in_the_cell's_pressure_from_start_to_top_GPa": -0.75}}, {"cell": 3, "solution_energy_eV": {"r²SCAN": -0.16, "PBEsol": 0.09, "RPBE": -0.15}, "barrier_eV": {"r²SCAN": 1.43, "PBEsol": 1.26, "RPBE": 1.44}, "top_over_the_element_eV": {"r²SCAN": 1.27, "PBEsol": 1.35, "RPBE": 1.29}, "end_over_start_eV": {"r²SCAN": -0.03, "PBEsol": -0.12, "RPBE": 0.05}, "log10_of_the_hop's_rate_per_s": {"100 °C": {"r²SCAN": -6.5, "PBEsol": -4.2, "RPBE": -6.5, "spread": 2.3}, "400 °C": {"r²SCAN": 2.4, "PBEsol": 3.7, "RPBE": 2.4, "spread": 1.3}}, "in_r²SCAN": {"start's_distance_from_the_void_Å": 1.3, "at_the_start": {"neighbours": {"N": {"count": 4, "shortest_Å": 1.94, "mean_Å": 2.01}, "W": {"count": 9, "shortest_Å": 2.58, "mean_Å": 3.13}}, "charge_e": 1.62, "volume_Å³": 12.9, "moment_μB": 0.0, "atoms_near": "N -1.87 -0.51 0.09; N -0.10 0.03 -1.94; N 1.12 -1.25 1.01; N 0.12 1.22 1.83; W 0.07 2.57 0.20; W 2.30 -1.31 -0.72; W 1.95 0.31 2.11; W -2.64 1.29 -0.08; W -1.98 -0.81 -2.05; N 1.11 2.49 -1.58; W -0.72 1.97 -2.43; N 2.20 2.57 1.14"}, "host_atoms_displaced_over_1_Å_at_the_start": {"N": 3, "W": 2}, "rise_in_the_cell's_pressure_on_insertion_GPa": 4.69, "estimated_change_at_a_relaxed_volume_eV": {"solution_energy": -0.36, "barrier": 0.11}, "at_the_top": {"neighbours": {"N": {"count": 5, "shortest_Å": 1.92, "mean_Å": 2.13}, "W": {"count": 8, "shortest_Å": 2.84, "mean_Å": 3.11}}, "charge_e": 1.76, "volume_Å³": 13.1, "moment_μB": 0.0}, "moving_most_across_the_top": "the guest", "at_the_end": {"neighbours": {"N": {"count": 4, "shortest_Å": 1.93, "mean_Å": 2.03}, "W": {"count": 9, "shortest_Å": 2.58, "mean_Å": 3.1}}, "charge_e": 1.58, "volume_Å³": 12.3, "moment_μB": 0.0}, "jump_Å": 2.43, "neighbours_left_behind": 7, "other_atoms_that_moved_over_1_Å": [], "band": [[0.0, 0.0], [0.1, 0.08], [0.3, 0.29], [0.5, 0.82], [1.0, 1.45], [1.4, 1.18], [1.6, 1.17], [1.8, 1.38], [2.2, 0.42], [2.4, 0.0]], "other_bands'_tops_eV": ["1.45", "1.45", "2.10 (unfinished)", "2.65 (unfinished)", "3.56 (unfinished)"], "moved_with_spin": false, "rise_in_the_cell's_pressure_from_start_to_top_GPa": -0.81}}], "run_times": ["a search for paths on the learned potential PET-MAD-S 1.6 (109 atoms): 10,531 s on 16 vCPUs (AMD EPYC).", "r²SCAN relaxations and elastic bands in our DFT code, for a guest in a void, 20 runs (109 atoms): 43 to 149 s each on one H200.", "searches for saddles and their ends with a learned potential, and not DFT, 9 runs (109 atoms): 49 to 167 s each on one shared H100.", "a search for paths on the learned potential PET-MAD-S 1.6, 5 runs (109 atoms): 1,590 to 3,596 s each on 4 vCPUs (AMD EPYC).", "searches for lower electronic states, and single points in r²SCAN, PBEsol and RPBE, in our DFT code, 9 runs (108 to 109 atoms): 30 to 94 s each on one H200.", "r²SCAN relaxations and elastic bands in our DFT code, for a guest in a void (109 atoms): 31 s on one H100.", "searches for lower electronic states, and single points in r²SCAN, PBEsol and RPBE, in our DFT code (109 atoms): 103 s on one H100.", "r²SCAN relaxation of an element's crystal in our DFT code (1 atoms): 9 s on 8 vCPUs (AMD EPYC).", "PBEsol relaxation of an element's crystal in our DFT code (1 atoms): 7 s on 8 vCPUs (AMD EPYC).", "RPBE relaxation of an element's crystal in our DFT code (1 atoms): 8 s on 8 vCPUs (AMD EPYC)."]}